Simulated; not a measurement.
{"formula": "CrMnIrAl", "space_group": "F-43m", "property": "Mössbauer parameters", "of": {"nucleus": "193Ir"}, "method": {"name": "r²SCAN", "program": "dft", "known_error": "In our tests its isomer shifts missed 7 measured ones by 0.12 mm/s on average, of a range of 2.5, but none was in an alloy."}, "notes": ["The parameters are for atoms at rest. They are calculated with harder PAW data than usual. Velocities are for the γ ray of 73 keV.", "The hyperfine field rests on the calculated magnetic order, leaves out its orbital and dipolar parts, which can be as large, and isn't given as a value. It has hardly been tested at this nucleus, and may be several times off.", "The isomer shift is against Ir metal, from the density at the nucleus by a straight line that is fitted to the measured shifts of 7 sites. So few sites make the known error itself unsure, and five of them are complex ions, which we calculated in salts of our own choice.", "The values leave out spin–orbit coupling.", "The remaining notes are on the crystal's structure and ground state.", "r²SCAN can give a metal moments that are too large, or that the real one lacks, and can choose the wrong order."], "values": {"sites": {"Ir": {"isomer_shift_mm_per_s": 0.39, "quadrupole_splitting_mm_per_s": 0, "contact_hyperfine_field_T": null}}}, "structure": {"cell": {"a": 6.033}, "sites": [["Cr", "4a", 0, 0, 0], ["Mn", "4c", 0.25, 0.25, 0.25], ["Ir", "4b", 0.5, 0.5, 0.5], ["Al", "4d", 0.75, 0.75, 0.75]], "relaxed_in": "r²SCAN", "starting_structure": "a calculated one from the Open Quantum Materials Database"}, "ground_state": {"method": "r²SCAN", "program": "dft", "energy_above_hull_meV_per_atom": 0, "magnetic_order": "ferrimagnetic"}, "notes_on_the_results": {"notes": ["At Ir the calculation gives a contact hyperfine field of +34.3 T, counted as positive along the crystal's net spin moment.", "By Löwdin's projections, Ir's d orbitals hold 8.16 electrons. These counts move charge from anions to cations, so they compare only between sites with like neighbours, and to about 0.03 electron."]}, "run_times": {"this_property": ["r²SCAN single point with electric field gradients (4 atoms, 26×26×26 k-mesh, spin-polarised, 800 eV cutoff): 2.2 min on 16 vCPUs (AMD EPYC).", "r²SCAN single point with electric field gradients (4 atoms, 19×19×19 k-mesh, spin-polarised, 800 eV cutoff): 2.3 min on 4 vCPUs (AMD EPYC).", "r²SCAN single point (4 atoms, 16×16×16 k-mesh, spin-polarised): 46 s on 4 vCPUs (AMD EPYC).", "Together these used 48 vCPU-minutes."]}}